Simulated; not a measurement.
{"formula": "V12Pt3As", "space_group": "Pmmm", "property": "magnetic moments under pressure", "method": {"name": "r²SCAN, from cells of slightly less and more volume with the shape and atoms relaxed, at 0 K", "program": "dft", "known_error": "In our tests of r²SCAN on three strongly magnetic metals, the net moment's fall with pressure was within 12% of the measured one in two of them, but three times too small in YFe₂, and in 29 crystals whose d ln m/d ln V was 1 or more, another meta-GGA found no magnetic order in half, and typically differed by a factor of two in the rest."}, "notes": ["The values leave out spin–orbit coupling."], "caution": "Some of these results are doubtful; see the notes after them.", "values": {"log_moment_slope_with_log_volume": null, "hydrostatic_bulk_modulus_GPa": 206}, "structure": {"cell": {"a": 4.767, "b": 4.774, "c": 9.531}, "sites": [["V", "2i", 0.2511, 0, 0], ["V", "2j", 0.2508, 0, 0.5], ["V", "2r", 0, 0.5, 0.1219], ["V", "2r", 0, 0.5, 0.3721], ["V", "4v", 0.5, 0.249, 0.2554], ["Pt", "1f", 0.5, 0.5, 0], ["Pt", "2q", 0, 0, 0.2472], ["As", "1h", 0.5, 0.5, 0.5]], "relaxed_in": "r²SCAN", "starting_structure": "a guess, made by putting other elements into another crystal's structure, and relaxing or resizing it with learned potentials"}, "ground_state": {"method": "r²SCAN", "program": "dft", "energy_above_hull_meV_per_atom": 18, "magnetic_order": "antiferromagnetic", "kind_of_order_is_decided_in_this_method": false}, "notes_on_the_results": {"notes": ["With 2% less and more volume (steps of 0.02 in ln V), and the shape and atoms relaxed, in the same magnetic order, the pressure changes by +4.41 and −3.83 GPa, which is a bulk modulus of 206 GPa. Each 1% of volume changes a by 0.36%, b by 0.32% and c by 0.32%.", "The moments are lost when squeezed, so no slope is given. From the squeezed cell to the stretched one, the integral of the spin density's size is 0.000, 0.191 and 0.318 μB per atom.", "Its elastic constants didn't settle whether the structure is mechanically stable, and these results are for it with its symmetry kept.", "The remaining notes are on the crystal's structure and ground state.", "The magnetic order is undecided, since the lowest states are too close to rank with confidence. DFT often gives a metal weak moments that the real one lacks, so this one's may not be real.", "The moments vanish in a run with spin–orbit coupling, so the magnetic order that is given may exist only without it."]}, "run_times": {"this_property": ["r²SCAN relaxation in a fixed cell, 7 runs (16 atoms, 448 k-points, spin-polarised): from 2.3 min (2 steps) to 6.3 min (4 steps) on 16 vCPUs (Intel Xeon), summing to 32 min."]}}